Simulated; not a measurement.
{"formula": "SrLaIn4", "space_group": "Imm2", "property": "Bader charges", "method": {"name": "r²SCAN, with Bader's analysis of the density", "program": "our DFT code", "known_error": "In our tests on over 100 crystals, our DFT code's and VASP's mean charges of an element differed by 0.01 e in the median, and by about 0.3 e at most, in perchlorates, where our DFT code's match a calculation with all the electrons."}, "notes": ["A Bader charge is not an oxidation state: in a salt it's usually smaller, and in an alloy it also counts how the atoms share the space.", "Our own script averages the atoms' charges, and gives any maximum of the density on a bond between two like atoms of a non-metal or metalloid to those atoms.", "Electrons between the atoms, as in an electride, count as an atom's unless the density has a maximum there."], "values": {"mean_charges_e": {"Sr": 1.31, "La": 1.31, "In": -0.65}, "mean_basin_volumes_Å3": {"Sr": 20.9, "La": 27.2, "In": 31.6}}, "structure": {"cell": {"a": 4.861, "b": 7.844, "c": 9.163}, "sites": [["Sr", "2a", 0, 0, 0], ["La", "2b", 0, 0.5, 0.1105], ["In", "4d", 0, 0.1954, 0.3977], ["In", "4d", 0, 0.3062, 0.719]], "relaxed_in": "r²SCAN", "starting_structure": "a calculated one from the Alexandria database"}, "ground_state": {"method": "r²SCAN", "program": "our DFT code", "energy_above_hull_meV_per_atom": 39, "magnetic_order": "none"}, "run_times": {"this_property": ["Our DFT code, r²SCAN single point with Bader charges (6 atoms, 576 k-points): 32 s on 4 vCPUs (AMD EPYC)."]}}